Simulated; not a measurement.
{"material": "amorphous C₈₀Si₂₀ at 3.101 g/cm³", "nominal_atomic_percent": {"C": 80.0, "Si": 20.0}, "how_its_cells_were_made": "Learned potentials (NEPs) cooled 6 melts of about 100 atoms (starting temperature 4600 to 5400 K) at 10 to 170 K/ps, at the stated density. Of several coolings of each, the amorphous one of lowest energy was annealed by the learned potential PET-MAD. The amorphous ones were 6 from NEP89. VASP, in r²SCAN+rVV10 without spin, then relaxed each glass's atoms at 0 K. Springs hindered gas molecules from forming while it was hot. The density is an input. So fast a quench leaves far more dangling bonds than a real film has, and the composition may really crystallise or unmix.", "cell": "Number 2 of 6. One cell's values scatter about the glass's.", "atoms_in_the_cell": {"C": 80, "Si": 20}, "structure": {"method": "A learned potential's quench, last relaxed in r²SCAN+rVV10 by our DFT code.", "cubic_cell_side_angstrom": 9.342, "positions_angstrom": {"C": [[7.18, 9.23, 1.79], [8.81, 2.75, 7.64], [8.51, 6.13, 8.14], [8.55, 3.13, 4.81], [3.14, 7.32, 4.42], [1.8, 6.86, 4.46], [5.01, 5.4, 5.02], [3.56, 5.78, 2.65], [4.97, 7.66, 2.75], [8.75, 8.88, 3.56], [1.22, 7.46, 5.67], [6.08, 6.25, 5.54], [8.48, 2.05, 2.39], [4.66, 0.38, 7.18], [4.05, 0.04, 8.5], [4.6, 4.98, 1.94], [6.41, 1.14, 8.94], [4.38, 5.81, 7.21], [8.15, 6.34, 4.09], [0.49, 9.24, 2.47], [6.9, 8.65, 7.43], [2.49, 8.42, 1.37], [4.82, 9.06, 2.69], [2.03, 4.34, 1.5], [1.92, 1.55, 8.43], [2.05, 3.39, 5.59], [3.53, 7.96, 5.68], [9.19, 5.78, 3.24], [7.32, 7.7, 2.07], [6.85, 0.05, 0.33], [5.94, 0.48, 2.49], [3.33, 5.58, 8.33], [4.63, 2.94, 9.02], [3.9, 1.41, 6.43], [3.22, 7.54, 0.54], [3.05, 4.17, 6.34], [7.09, 4.81, 1.94], [7.35, 5.69, 4.98], [4.81, 8.45, 6.35], [8.36, 6.89, 1.2], [1.07, 4.9, 7.52], [5.95, 7.07, 1.81], [9.26, 2.64, 3.61], [8.96, 9.22, 8.69], [1.13, 8.26, 1.59], [2.27, 2.73, 4.28], [0.78, 1.08, 5.53], [5.76, 6.34, 7.06], [0.37, 5.43, 8.67], [3.96, 6.92, 3.34], [3.62, 2.15, 4.13], [0.47, 7.22, 0.99], [7.63, 8.51, 8.77], [9.29, 2.53, 1.17], [7.8, 7.0, 9.14], [6.14, 2.5, 0.08], [2.4, 4.81, 7.49], [5.78, 1.89, 2.87], [8.43, 0.52, 2.42], [5.64, 7.74, 7.45], [4.03, 5.21, 6.02], [7.8, 8.34, 6.24], [0.53, 8.51, 8.04], [2.38, 8.08, 6.39], [1.23, 5.99, 3.41], [2.54, 6.6, 9.13], [7.74, 7.7, 3.52], [6.65, 1.61, 6.33], [4.63, 3.91, 3.01], [1.17, 6.44, 0.06], [2.24, 5.39, 2.54], [6.22, 0.72, 7.47], [6.26, 3.11, 6.56], [5.28, 4.34, 4.14], [1.52, 0.89, 2.97], [5.97, 5.6, 1.84], [1.11, 1.68, 4.16], [8.48, 5.45, 1.89], [4.25, 1.42, 5.06], [4.41, 2.45, 2.97]], "Si": [[4.49, 3.07, 7.12], [8.46, 1.77, 6.13], [9.17, 7.22, 6.89], [7.18, 3.42, 8.13], [0.26, 4.33, 0.85], [6.91, 2.92, 1.84], [0.18, 1.66, 8.94], [1.43, 2.89, 2.51], [5.98, 0.99, 4.65], [3.19, 0.53, 2.26], [2.29, 8.95, 8.0], [6.93, 3.91, 5.01], [6.78, 5.6, 8.41], [0.35, 3.82, 6.25], [3.68, 4.35, 0.45], [6.44, 8.11, 4.95], [2.08, 1.75, 6.64], [9.32, 8.89, 5.26], [3.46, 1.51, 0.09], [4.97, 8.01, 9.33]]}}, "density": {"method": "It's an input.", "g_per_cm3": 3.1}, "pressure": {"method": "The static pressure at that density, in r²SCAN+rVV10 by our DFT code.", "known_error": "It was within 1.5 GPa of VASP's in 19 films. It depends on the quench, and isn't a prediction of a deposited film's stress.", "caution": "Some of these results are doubtful; see the notes after them.", "gpa": 13.4, "notes_on_the_results": {"caution": ["At this density the quenched network is strongly compressed, so the values below aren't those of a film that is free of stress."]}}, "thermal_conductivity": {"method": "Calculated by the harmonic theory of Allen and Feldman, in r²SCAN+rVV10 without spin, by our plane-wave PAW DFT code. That relaxed the cell's atoms again at its volume, to 0.003 eV/Å, and found its force constants by perturbation theory, at 500 eV and the k-point (¼, ¼, ¼). They were interpolated to 4×4×4 wavevectors. The long-ranged forces of the Born charges are left out in this cell, where the filled and empty levels at that k-point, which may be a defect's, lie within 0.5 eV, and the levels there are smeared by 0.05 eV. A mode's diffusivity sums its couplings to the others by the heat flux, and we gave that sum's delta function a Gaussian's standard deviation of 2.4 meV, which is four spacings of the lower half of the modes. The modes have Bose–Einstein statistics, and the structure is frozen at every temperature. Anharmonicity, the long free paths of sound waves, any electrons' heat and a film's interfaces are left out.", "known_error": "It failed its check, and can read far too low. For 17 films of silicon nitride, silicon and carbon at room temperature, it gave a median 0.7 of the measured value, and 0.4 to 1.0 for eight in ten. It told them apart no better than one constant does. Hydrogenated silicon came out at a third of the measured value, and a bulk diamond-like carbon at under a tenth. Three carbon films read 0.8 to 1.5 at room temperature, and 0.4 to 0.9 at 100 K.", "cautions": ["Some of these results are doubtful; see the notes after them."], "at_300_k_w_per_m_k": 1.51, "along_x_y_and_z_at_300_k_w_per_m_k": [1.75, 1.39, 1.39], "by_temperature_w_per_m_k": {"100 K": 0.445, "150 K": 0.786, "200 K": 1.08, "250 K": 1.32, "300 K": 1.51, "400 K": 1.77, "500 K": 1.93, "600 K": 2.03}, "notes_on_the_results": {"cautions": ["In this cell, halving or doubling the Gaussian changes the value at 100 K by 26%."]}}, "run_times": ["r²SCAN+rVV10 relaxation, perturbation theory and Allen–Feldman sums in our DFT code (100 atoms): 309 s on 16 vCPUs (AMD EPYC)."]}